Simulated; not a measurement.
{"material": "amorphous SiO₂/largely crystalline HfO₂ with an oxide layer of 75% Nd and 25% Mo", "family": "dipole layers between amorphous silica and largely crystalline hafnia", "design": {"dopant": "Nd", "codopant": "Mo", "share": 25}, "added_cations_1e14_per_cm2": {"Mo": 1.81, "Nd": 5.44}, "method": "Learned potentials made this structure. NEP89 quenched the two films, and PET-MAD relaxed them, and then, with every mass set to 25 u, melted the middle of the stack at 5000 K, held it at 3200 K for 4.5 ps, cooled it to 1400 K in 9 ps and then to 100 K, and relaxed it. r²SCAN in our DFT code at 500 eV (PAW, Γ point, dipole correction) then relaxed it for up to 12 steps, towards 0.12 eV/Å. Atoms tagged 0 stayed where the potentials put them, and those tagged 2 moved as one body. The undoped stacks' and crystalline oxides' values were calculated beforehand in our DFT code, with the same PAW files. A threshold shift is the vacuum step of a blank, which is the same stack with a layer of HfO₂, less this stack's. The learned potential is poor for open 4f shells, so it melted La in place of Nd, and only the DFT relaxation tells the two apart. There Nd is trivalent, with its 4f electrons held in the core, so their levels are left out of the gap.", "check_against_measurements": "This method missed its check: for six elements, differences between mean shifts were 0.32 V off, where 0.25 was allowed and predicting no change gives 0.44. That supports a large change's direction, and not its size. The other quantities are unchecked. No measured shift was compared for Mo. No measured shift was compared for Nd.", "limits": "There is no silicon channel, gate metal or fixed charge, and the layer was put at the interface by hand. The potentials have no explicit long-range electrostatics. PET-MAD's energies favour large dipoles more than r²SCAN's do, so it probably exaggerates differences between layers. The slab's free faces can set its gap. The melt's height is fixed by an assumed volume for each oxide, which the added thickness mostly repeats.", "note": "This is one small glass. Its step scatters from glass to glass by 0.6 to 1.2 V, depending on the layer, so only the mean of many is a prediction. A state's shares are as our DFT code divides it among the atoms, and another division would give other shares.", "caution": "Some of these results are doubtful; see the notes after them.", "zero_of_the_shifts": "The blank only adds HfO₂ to HfO₂, which should shift nothing, yet its vacuum step lies 0.26 ± 0.05 V from that of the stack with no layer, for an unknown cause. So the zero of these shifts is unsure by about that much, and those from the blank were mostly more negative than the measured ones.", "threshold_shift_of_all_cells_V": {"mean": -0.444, "standard_error": 0.076, "cells": 126, "mean_from_the_stack_with_no_layer": -0.181}, "r2SCAN": {"vacuum_step_hafnia_less_silica_eV": -0.798, "slab_gap_eV": 2.087, "highest_filled_state_shares": {"O": 0.95, "Si": 0.0, "Hf": 0.04, "Nd": 0.0, "Mo": 0.0}, "lowest_empty_state_shares": {"O": 0.35, "Si": 0.01, "Hf": 0.02, "Nd": 0.02, "Mo": 0.6}, "threshold_shift_V": -1.026, "largest_force_left_eV_per_angstrom": 0.101, "dopants": {"Mo": {"effective_coordination_number": 4.32, "oxygen_bond_angstrom": 1.815, "share_of_its_oxygens_on_Si": 0.1, "share_of_its_oxygens_on_Hf": 0.4}, "Nd": {"effective_coordination_number": 5.86, "oxygen_bond_angstrom": 2.41, "share_of_its_oxygens_on_Si": 0.28, "share_of_its_oxygens_on_Hf": 0.59}}, "Si_O_Si_bridges": 44, "oxygens_on_one_Si": 8, "O_O_bonds": 0}, "structure_from_the_learned_potentials": {"cell_angstrom": [10.5, 10.5, 30.0], "elements": "O Si O O O O O O Si Si O O O Si O O O Si O O Si O O O Si Si O Si Si Si Si O O O O O O Si Si O Si O Si O O O O O Si Si O O O Si O O O Si O O Si O Si O O Si Si O O O O O Hf O O O Hf O O O O O O O O O Hf O Hf O O O O O O O Hf O O O O O Hf O Hf O O O Hf O Hf Hf Hf O O O Hf O Hf Hf O O O Hf Hf O Hf O Hf O O Hf O O O Hf O Hf Hf Hf O Hf O O O Nd O O O O Nd Mo Nd O O O O Mo O O Nd O O O Nd Nd O", "tags": "11000011000111110101000110110001100010001001010111000100100101010110100021211122221122221212212211122111121222221212111121122122212211111212211111111111111111111111111", "positions_angstrom": [[3.325, 8.303, 18.32], [0.717, 1.246, 9.452], [7.84, 9.416, 5.849], [8.157, 5.403, 7.638], [1.144, 0.239, 6.096], [3.814, 4.537, 5.836], [6.0, 8.924, 10.644], [6.688, 0.871, 9.903], [5.002, 1.686, 6.371], [2.759, 5.348, 6.799], [5.724, 2.92, 5.626], [4.098, 6.977, 15.76], [4.186, 0.001, 9.798], [3.233, 0.394, 11.063], [7.332, 5.236, 11.798], [5.663, 7.03, 12.512], [7.448, 3.324, 9.147], [8.918, 5.114, 11.54], [1.737, 1.59, 8.218], [3.095, 9.866, 12.285], [8.158, 5.497, 6.011], [0.932, 2.723, 5.898], [3.029, 6.828, 6.218], [9.245, 5.046, 9.965], [9.571, 7.961, 11.882], [9.995, 9.21, 8.901], [10.008, 8.608, 10.443], [10.342, 2.505, 11.988], [6.322, 9.556, 6.415], [4.019, 7.942, 6.833], [8.679, 4.283, 8.689], [5.296, 5.805, 10.189], [9.815, 6.371, 12.024], [1.177, 5.092, 6.698], [6.14, 9.698, 8.033], [0.122, 8.522, 5.853], [3.637, 1.856, 11.704], [4.744, 5.787, 8.695], [5.435, 4.437, 6.08], [9.903, 0.354, 8.951], [5.752, 5.574, 11.724], [5.652, 0.36, 5.755], [0.051, 3.935, 6.476], [4.852, 4.384, 12.395], [9.838, 3.474, 7.87], [5.278, 3.058, 10.291], [8.956, 8.503, 7.889], [1.67, 0.475, 10.533], [10.037, 8.184, 14.949], [6.229, 2.298, 9.258], [4.578, 7.365, 8.27], [5.369, 8.294, 6.001], [9.338, 4.465, 5.522], [6.428, 8.468, 12.122], [8.583, 6.984, 5.611], [2.973, 9.179, 6.743], [0.107, 2.447, 10.376], [1.333, 9.26, 6.7], [5.412, 1.902, 7.917], [1.039, 7.801, 15.484], [9.041, 8.372, 6.267], [6.317, 9.407, 13.424], [1.845, 1.586, 6.598], [8.002, 8.169, 11.992], [5.596, 4.886, 7.642], [4.972, 2.789, 11.868], [5.745, 10.084, 9.555], [3.397, 1.702, 6.189], [10.299, 8.6, 13.242], [3.217, 5.222, 8.382], [0.969, 8.95, 8.256], [6.674, 5.241, 5.381], [6.426, 7.767, 24.192], [9.002, 2.477, 20.91], [10.382, 6.028, 24.566], [9.108, 6.349, 20.72], [6.56, 1.662, 17.948], [1.144, 9.83, 20.311], [2.324, 9.525, 24.613], [5.129, 9.516, 24.562], [2.643, 4.269, 22.789], [10.423, 4.28, 22.602], [3.744, 9.554, 20.847], [6.498, 2.899, 19.578], [2.325, 6.019, 24.607], [7.899, 0.77, 22.801], [6.425, 0.768, 24.189], [7.571, 9.521, 24.619], [10.431, 8.028, 20.436], [10.43, 0.772, 22.605], [7.489, 0.576, 16.395], [10.375, 2.532, 24.556], [2.649, 0.77, 22.798], [9.672, 0.586, 18.498], [5.18, 7.762, 22.604], [7.901, 7.774, 22.808], [2.84, 8.353, 16.34], [9.254, 8.143, 18.763], [4.084, 4.587, 18.702], [5.172, 4.266, 22.596], [2.319, 2.524, 24.608], [4.702, 9.591, 16.469], [2.836, 0.769, 20.016], [9.124, 9.528, 21.027], [3.582, 1.052, 16.666], [10.431, 7.786, 22.613], [2.422, 10.184, 15.586], [7.895, 4.276, 22.796], [3.763, 6.019, 23.079], [7.566, 2.521, 24.607], [9.013, 6.024, 23.092], [1.175, 4.273, 24.186], [5.398, 9.262, 18.355], [5.178, 0.763, 22.601], [7.038, 10.381, 18.834], [5.128, 6.012, 24.558], [3.494, 7.651, 20.243], [8.229, 3.018, 17.743], [8.604, 9.716, 17.48], [7.546, 6.961, 19.335], [5.124, 2.52, 24.555], [6.995, 8.222, 17.467], [5.224, 2.352, 16.626], [1.181, 7.774, 24.196], [1.176, 0.773, 24.19], [3.798, 5.798, 21.007], [3.764, 9.52, 23.084], [7.571, 6.017, 24.617], [9.009, 2.525, 23.082], [4.618, 0.717, 18.596], [10.381, 9.532, 24.577], [3.759, 2.52, 23.078], [3.717, 2.588, 20.863], [0.438, 2.26, 15.167], [2.198, 0.835, 18.096], [8.325, 4.014, 19.715], [2.502, 2.933, 16.554], [6.421, 4.269, 24.184], [10.102, 0.735, 20.504], [9.017, 9.525, 23.096], [2.65, 7.772, 22.801], [5.069, 4.17, 20.366], [10.298, 4.142, 19.102], [6.789, 5.309, 20.376], [6.614, 5.398, 15.842], [4.275, 4.657, 16.484], [1.201, 2.009, 20.198], [9.681, 9.621, 15.69], [7.865, 3.141, 15.155], [2.41, 4.718, 14.682], [7.615, 1.046, 13.978], [8.106, 4.416, 16.34], [0.361, 2.419, 17.579], [9.729, 4.839, 16.067], [1.584, 6.919, 20.104], [3.282, 1.902, 14.432], [6.103, 2.076, 12.738], [1.941, 3.054, 14.54], [1.279, 2.796, 12.768], [8.712, 7.308, 15.007], [6.354, 7.714, 15.216], [9.388, 3.771, 12.292], [7.922, 5.474, 18.125], [9.752, 1.165, 12.666], [1.517, 4.433, 20.534], [1.363, 10.489, 13.54], [5.575, 7.673, 19.612]]}, "structure_after_r2SCAN": {"cell_angstrom": [10.5, 10.5, 30.0], "elements": "O Si O O O O O O Si Si O O O Si O O O Si O O Si O O O Si Si O Si Si Si Si O O O O O O Si Si O Si O Si O O O O O Si Si O O O Si O O O Si O O Si O Si O O Si Si O O O O O Hf O O O Hf O O O O O O O O O Hf O Hf O O O O O O O Hf O O O O O Hf O Hf O O O Hf O Hf Hf Hf O O O Hf O Hf Hf O O O Hf Hf O Hf O Hf O O Hf O O O Hf O Hf Hf Hf O Hf O O O Nd O O O O Nd Mo Nd O O O O Mo O O Nd O O O Nd Nd O", "tags": "11000011000111110101000110110001100010001001010111000100100101010110100021211122221122221212212211122111121222221212111121122122212211111212211111111111111111111111111", "positions_angstrom": [[2.805, 8.397, 18.032], [0.674, 1.281, 9.42], [7.84, 9.416, 5.849], [8.157, 5.403, 7.638], [1.144, 0.239, 6.096], [3.814, 4.537, 5.836], [5.778, 8.943, 10.599], [6.636, 0.876, 9.91], [5.002, 1.686, 6.371], [2.759, 5.348, 6.799], [5.724, 2.92, 5.626], [3.639, 7.016, 15.474], [4.107, 0.097, 9.684], [3.188, 0.443, 10.987], [7.254, 5.219, 11.798], [5.573, 7.045, 12.484], [7.448, 3.324, 9.147], [8.836, 5.121, 11.535], [1.737, 1.59, 8.218], [3.074, 9.899, 12.186], [8.158, 5.497, 6.011], [0.932, 2.723, 5.898], [3.029, 6.828, 6.218], [9.201, 5.075, 9.965], [9.44, 7.954, 11.802], [9.995, 9.21, 8.901], [10.03, 8.595, 10.422], [10.125, 2.441, 11.86], [6.322, 9.556, 6.415], [4.019, 7.942, 6.833], [8.679, 4.283, 8.689], [5.283, 5.822, 10.182], [9.713, 6.38, 12.044], [1.177, 5.092, 6.698], [6.14, 9.698, 8.033], [0.122, 8.522, 5.853], [3.526, 1.928, 11.592], [4.744, 5.787, 8.695], [5.435, 4.437, 6.08], [9.903, 0.354, 8.951], [5.686, 5.576, 11.722], [5.652, 0.36, 5.755], [0.051, 3.935, 6.476], [4.754, 4.401, 12.362], [9.838, 3.474, 7.87], [5.237, 3.108, 10.237], [8.956, 8.503, 7.889], [1.591, 0.508, 10.524], [9.584, 8.263, 14.804], [6.215, 2.313, 9.26], [4.578, 7.365, 8.27], [5.369, 8.294, 6.001], [9.338, 4.465, 5.522], [6.34, 8.465, 12.017], [8.583, 6.984, 5.611], [2.973, 9.179, 6.743], [-0.032, 2.477, 10.265], [1.333, 9.26, 6.7], [5.412, 1.902, 7.917], [0.481, 7.764, 15.482], [9.041, 8.372, 6.267], [6.29, 9.416, 13.305], [1.845, 1.586, 6.598], [7.868, 8.124, 11.674], [5.596, 4.886, 7.642], [4.874, 2.819, 11.801], [5.661, 10.123, 9.519], [3.397, 1.702, 6.189], [10.049, 8.678, 13.158], [3.217, 5.222, 8.382], [0.969, 8.95, 8.256], [6.674, 5.241, 5.381], [5.89, 7.882, 23.802], [8.492, 2.58, 20.534], [9.846, 6.144, 24.175], [8.584, 6.436, 20.373], [6.065, 1.793, 17.636], [0.619, 9.931, 19.951], [1.788, 9.64, 24.222], [4.593, 9.631, 24.171], [2.107, 4.384, 22.398], [9.887, 4.395, 22.212], [3.226, 9.677, 20.474], [6.003, 3.031, 19.249], [1.789, 6.134, 24.216], [7.363, 0.885, 22.411], [5.889, 0.883, 23.798], [7.035, 9.636, 24.228], [9.925, 8.12, 20.071], [9.894, 0.887, 22.215], [7.017, 0.686, 16.116], [9.839, 2.647, 24.166], [2.113, 0.885, 22.407], [9.174, 0.733, 18.139], [4.644, 7.877, 22.213], [7.365, 7.89, 22.417], [2.337, 8.34, 16.084], [8.757, 8.233, 18.416], [3.666, 4.763, 18.273], [4.636, 4.381, 22.205], [1.783, 2.639, 24.217], [4.215, 9.671, 16.215], [2.315, 0.886, 19.631], [8.596, 9.639, 20.638], [3.106, 1.056, 16.328], [9.895, 7.901, 22.222], [1.919, 10.117, 15.283], [7.359, 4.391, 22.405], [3.227, 6.134, 22.688], [7.03, 2.636, 24.217], [8.477, 6.14, 22.701], [0.639, 4.388, 23.795], [4.887, 9.392, 18.117], [4.642, 0.878, 22.21], [6.535, 10.516, 18.538], [4.592, 6.127, 24.167], [2.962, 7.751, 19.925], [7.757, 3.132, 17.432], [8.104, 9.822, 17.211], [7.013, 7.067, 18.999], [4.588, 2.635, 24.164], [6.473, 8.338, 17.21], [4.708, 2.439, 16.336], [0.645, 7.89, 23.805], [0.64, 0.888, 23.8], [3.244, 5.873, 20.622], [3.228, 9.635, 22.694], [7.035, 6.132, 24.226], [8.473, 2.64, 22.692], [4.098, 0.828, 18.307], [9.845, 9.648, 24.186], [3.223, 2.635, 22.687], [3.142, 2.749, 20.46], [-0.122, 2.493, 14.96], [1.674, 0.915, 17.716], [7.843, 4.162, 19.386], [2.019, 3.08, 16.32], [5.885, 4.384, 23.793], [9.582, 0.842, 20.136], [8.481, 9.64, 22.706], [2.114, 7.887, 22.41], [4.557, 4.299, 19.962], [9.806, 4.286, 18.77], [6.26, 5.441, 20.028], [6.115, 5.461, 15.497], [3.849, 4.716, 16.069], [0.67, 2.142, 19.762], [9.191, 9.732, 15.448], [7.481, 3.203, 14.864], [2.006, 4.747, 14.31], [7.489, 1.024, 13.856], [7.649, 4.51, 16.012], [-0.132, 2.562, 17.34], [9.261, 4.983, 15.783], [1.054, 6.982, 19.763], [2.798, 1.824, 14.321], [5.964, 2.044, 12.64], [1.49, 3.092, 14.431], [1.069, 2.526, 12.622], [8.227, 7.432, 14.767], [5.875, 7.788, 15.028], [9.288, 3.759, 12.252], [7.422, 5.589, 17.788], [9.468, 1.094, 12.443], [1.029, 4.527, 20.207], [1.184, 10.546, 13.196], [5.046, 7.781, 19.322]]}, "notes_on_the_results": {"known_limit": "Where our DFT code holds a lanthanide's 4f shell in the core, it uses pslibrary's PAW files with an added f projector. That projector was set by agreement with VASP, so a repeat in VASP isn't wholly independent. "}, "run_times": ["melt and quench of 2 cells with the learned potential PET-MAD, 64 runs (167 atoms): 3,159 to 6,174 s each on 4 vCPUs (AMD EPYC).", "r²SCAN relaxation in our DFT code, 128 runs (167 atoms): 173 to 892 s each on 16 vCPUs (AMD EPYC, Intel Xeon).", "HSE06 single point in our DFT code, 4 runs (167 atoms): 528 to 905 s each on 16 vCPUs (AMD EPYC)."]}